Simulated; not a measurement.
{"formula": "Sc2ZrInO", "space_group": "P4/mmm", "property": "orbital make-up of the electronic states", "method": {"name": "r²SCAN, with Löwdin's projections of the states", "program": "our DFT code", "known_error": "In our tests on 61 crystals, our DFT code and VASP agreed within 0.05 eV on a centre and 1 point on a share nine times in ten, but another choice of orbitals often changes a share by 10 to 60% of itself, and typically moves a centre by 0.1 eV, or by 0.3 for an early metal's d and 0.7 for a metal's p."}, "notes": ["Our DFT code projects the states on free atoms' orbitals, made orthogonal by Löwdin's method, and our own script averages over energy, so counts and shares are approximate.", "A shell's centre is the mean energy of the middle 80% of its filled states, over all its element's atoms, and its marks are the means around their 10% and 90% points. Its count includes its share of the bonds, so a formally empty shell has one too.", "What a shell has below the lowest energy that is counted, as in the 2s bands of N, O and F, is left out, so its count can be short.", "Energies are from the Fermi level, and states are counted down to −12 eV, or −17 for In 5s. A shell may have gaps between its marks, so its centre is a mean and needn't be a level. Weight in a distant band can pull a mark far out, and the centre too.", "Densities of states are of both spins, and are converged to about 5%, except beside narrow peaks and in dips. Those at the Fermi level are averaged over about 0.1 eV, so beside a steep edge they take in its tail.", "The rest of the states lies in shells that aren't named, such as most elements' outer s, or in no orbital, as between the atoms. Most metals' empty p shells aren't projected on, so their neighbours' counts and shares take in part of that weight.", "The d shell of Sc is wide enough to take in part of the neighbours' states, so its weight in the filled states and at the Fermi level can be too high.", "These states are calculated without spin–orbit coupling, which would split In 5p."], "caution": "The crystal's structure or ground state is in some doubt; see the notes after the results.", "structure": {"cell": {"a": 4.368, "c": 4.641}, "sites": [["Sc", "2e", 0, 0.5, 0.5], ["Zr", "1a", 0, 0, 0], ["In", "1c", 0.5, 0.5, 0], ["O", "1b", 0, 0, 0.5]], "relaxed_in": "r²SCAN", "starting_structure": "a calculated one from the Alexandria database"}, "values": {"filled_shells": {"Sc 3d": {"electrons_per_atom": 1.8, "centre_eV": -2.14, "lower_mark_eV": -6.9, "upper_mark_eV": -0.2}, "Zr 4d": {"electrons_per_atom": 3.1, "centre_eV": -1.91, "lower_mark_eV": -6.5, "upper_mark_eV": -0.2}, "In 5s": {"electrons_per_atom": 1.2, "centre_eV": -6.51, "lower_mark_eV": -7.7, "upper_mark_eV": -5.2}, "In 5p": {"electrons_per_atom": 2.7, "centre_eV": -2.47, "lower_mark_eV": -4.0, "upper_mark_eV": -1.7}, "O 2p": {"electrons_per_atom": 4.9, "centre_eV": -7.04, "lower_mark_eV": -7.8, "upper_mark_eV": -6.3}}, "states_at_the_fermi_level_per_eV_per_atom": 0.65, "mean_states_per_eV_per_atom_in_ranges_from_the_fermi_level": {"−1.5 to 0 eV": 0.44, "−0.3 to 0 eV": 0.72, "0 to 0.3 eV": 0.56, "0 to 1.5 eV": 0.91}, "shares_at_the_fermi_level_percent": {"Sc 3d": 49, "Zr 4d": 40, "In 5p": 2, "O 2p": 2, "the rest": 6}, "states_at_the_fermi_level_per_eV_per_atom_of_its_element": {"Sc 3d": 0.79, "Zr 4d": 1.28, "In 5s": 0.002, "In 5p": 0.079, "O 2p": 0.078}}, "ground_state": {"method": "r²SCAN", "program": "our DFT code", "energy_above_hull_meV_per_atom": 78, "magnetic_order": "ferromagnetic", "kind_of_order_is_decided_in_this_method": false}, "notes_on_the_results": {"notes": ["Within 1.5 eV of the Fermi level the density of states, per eV and atom and averaged over about 0.1 eV, is highest (1.39) at +0.85 eV. It stays above half of that from +0.28 to +1.23 eV. Within 1.5 eV of the Fermi level it is lowest (0.22) at −1.20 eV.", "The remaining notes are on the crystal's structure and ground state.", "DFT often gives a metal weak moments that the real one lacks, so this one's may not be real."]}, "run_times": {"this_property": ["Our DFT code, r²SCAN single point with density of states, 3 runs (5 atoms, 3,150-point k-mesh for the density of states, spin-polarised): from 26 s to 31 s (both of those: 8×8×8 k-mesh) on 16 vCPUs (AMD EPYC), summing to 83 s."]}}